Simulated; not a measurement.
{"step": "N2H4* + I* → NH2NH* + HI*", "face": "ε-TaN(10-11)", "about": "Part of a network of reactions for the thermal atomic layer deposition of TaN on itself. The slab was cut from the crystal at rev-vdW-DF2's lattice (a = 5.210, c = 2.913 Å), and is 9.2 Å thick, with its lowest 58% of atoms held and N outermost. In rev-vdW-DF2 it had the lowest surface energy of 12 endings with the film's own formula, of 4 low-index faces that aren't polar, each in its smallest cell. In rev-vdW-DF2's tests of this slab with Cl, CO and an adatom, a finer k-mesh than the energies' moved an energy of adsorption by up to 0.02 eV (0.7%), a wider cell (where the site was the same) by 0.006 eV (0.3%), and more held layers by 0.03 eV (1.1%), where the percentages are of those energies' mean size. Vibrations are taken on a rigid slab, so by the reduced mass the stretch of a bond to one of its N, other than H's, can be a quarter or more too low. The film is taken to be this form of the crystal, though it may grow in another, or be amorphous.", "method": "Plane-wave PAW DFT in our DFT code. rev-vdW-DF2 made the structures and vibrations, from starts that learned potentials proposed, and r²SCAN+rVV10, optB88-vdW and RPBE are single points on those structures. optB88-vdW is close kin to rev-vdW-DF2, so their agreement shows little, and RPBE has no dispersion, so it binds large fragments too weakly. A star marks what is adsorbed. Each fragment is alone in its cell on a clean face, where a film that grows is crowded and rough. Energies are electronic, with no zero-point energy unless they say so. The slab is Ta48N48, with its lowest 56 atoms held, in a cell of 1.12 nm² by 25 Å, with a dipole correction. Its k-mesh is 2×2 shifted for structures and 3×3 shifted for energies, which are extrapolated from a Gaussian smearing of 0.2 eV. Each energy had a search for lower electronic states. rev-vdW-DF2's also tested for a magnet, and the other methods have spin only where it found one. Wavenumbers are with the slab held still, so by the reduced mass the stretch of a bond to one of its atoms is too low, by up to about half where that atom is much the lighter. Reactants and products are each at their lowest found, and apart, from runs that aren't among those timed here. Atoms count as bonded within 1.22 times the sum of their covalent radii plus 0.1 Å, and hollows of different stacking aren't told apart.", "search": "The learned potential PET-MAD began 18 scans and 40 guesses with the bonds half made, and refined the lowest, which it also tried at 24 other places. Another learned potential climbed from 32 copies of the lowest tops. DFT tried 3 of the lowest paths, and a lower one may exist. Moves between sites and conformers are taken to be faster than the step. One calculator jumped between all these structures, which is the likely cause of any warning on its trajectory's energy.", "known_errors": ["Against 15 barriers of small molecules on Ru, Rh, Ir and NiAl, derived from measurements (three are those of functionals that match molecular beams, one of them RPBE), the mean absolute error was 0.41 eV (46% of the mean size) in rev-vdW-DF2, 0.50 (55%) in r²SCAN+rVV10, 0.35 (39%) in optB88-vdW and 0.16 (18%) in RPBE. On average rev-vdW-DF2 put the 7 from the gas 0.56 eV (77%) too low, the 5 splittings on the surface 0.29 eV (31%) too low and the 3 recombinations 0.28 eV (22%) too high. In rev-vdW-DF2, 29 differences between them of over 0.2 eV (0.87 on average) were 58% off, and 86% had the right sign. So rev-vdW-DF2 missed our pass mark (0.2 eV and 25%, with differences under 50% off and 85% right in sign). RPBE met it. Trends between faces are barely tested. No measured case had a halogen, a precursor or a large ligand, or was on Mo or a silicide.", "A random 162 steps were searched again on PET-MAD alone, about three times as hard and from another seed. In rev-vdW-DF2 its top was over 0.1 eV lower (about 14% of a typical barrier) in 24, and that much higher in 11. Only 10 of the lower ones were converged saddles that lead to the products, and those were at most 0.5 eV lower.", "As a test of the program alone, VASP made r²SCAN+rVV10 single points on the same structures for 1099 steps of smaller fragments without spin. Its barriers differed from our DFT code's by a mean 0.004 eV (0.6% of their mean size), and by at most 0.03."], "outcome": "The top is a saddle that was converged on DFT's forces, with a negative curvature along its mode. DFT relaxations from its two sides gave the structures before and after it. Those could stop at 0.05 eV/Å, so either may be a shelf and no true minimum.", "top_above_the_reactants_eV": {"rev-vdW-DF2": 1.59, "r²SCAN+rVV10": 1.72, "optB88-vdW": 1.6, "RPBE": 1.68, "range": "0.13 eV, 8% of their mean size (0.13 eV without RPBE)"}, "reaction_energy_eV": {"rev-vdW-DF2": 1.04, "r²SCAN+rVV10": 1.18, "optB88-vdW": 1.06, "RPBE": 1.16, "range": "0.14 eV, 13% of their mean size (0.14 eV without RPBE)", "signs": "agree"}, "rates": {"about": "By transition-state theory, at kT/h over the highest in free energy of the top and the two sides, with no tunnelling, diffusion or count of equivalent paths. Where two fragments meet, a constant is per site, and is to be multiplied by both coverages. The adsorbate's atoms vibrate harmonically on a rigid slab, with imaginary modes and those under 50 cm⁻¹ raised to that, which understates the entropy of what is loosely bound.", "°C": [200, 300, 400], "forward": {"rev-vdW-DF2_zero_point_change_to_the_top_eV": -0.2, "rev-vdW-DF2_prefactor_over_the_top_at_300_°C_per_s": "6.8e+12", "log10_rate_constant_per_s": {"rev-vdW-DF2": [-2.0, 0.6, 2.5], "r²SCAN+rVV10": [-3.5, -0.5, 1.5], "optB88-vdW": [-2.2, 0.5, 2.4], "RPBE": [-3.0, -0.2, 1.8], "range": [1.5, 1.1, 1.0], "range_without_RPBE": [1.5, 1.1, 1.0]}}, "backward": {"rev-vdW-DF2_zero_point_change_to_the_top_eV": -0.01, "rev-vdW-DF2_prefactor_over_the_top_at_300_°C_per_s": "6.9e+12", "log10_rate_constant_per_s": {"rev-vdW-DF2": [7.1, 8.1, 8.8], "r²SCAN+rVV10": [7.1, 8.1, 8.9], "optB88-vdW": [7.1, 8.1, 8.9], "RPBE": [7.4, 8.4, 9.1], "range": [0.3, 0.3, 0.3], "range_without_RPBE": [0.0, 0.0, 0.1]}}}, "in_rev-vdW-DF2": {"apart": {"N2H4*": "N to 1 Ta (×2)", "I*": "I to 2 Ta", "HI*": "I to 2 Ta", "NH2NH*": "N to 2 Ta; N to 1 Ta"}, "along_the_path": {"before": {"eV_against_the_top_on_the_structures_mesh": -1.2, "parting_N4–H6_Å": 1.04, "forming_H6–I7_Å": 2.76, "bonded": "N to 1 Ta (×2); I to 1 Ta"}, "top": {"eV_against_the_top_on_the_structures_mesh": 0.0, "parting_N4–H6_Å": 2.14, "forming_H6–I7_Å": 1.68, "bonded": "N to 1 Ta; N to 2 Ta; I to 1 Ta"}, "after": {"eV_against_the_top_on_the_structures_mesh": -0.4, "parting_N4–H6_Å": 5.68, "forming_H6–I7_Å": 1.79, "bonded": "N to 1 Ta; N to 2 Ta; I to 2 Ta"}}, "at_the_top": {"bonds_to_the_slab_Å": {"N1–Ta(s)": [2.2], "N4–Ta(s)": [2.28, 2.31], "I7–Ta(s)": [2.94]}, "own_bonds_Å": {"N1–H2": 1.03, "N1–H3": 1.03, "N1–N4": 1.46, "N4–H5": 1.03, "H6–I7": 1.68}, "bader_charge_e": -0.49, "bader_charges_e": {"N1": -0.78, "H2": 0.39, "H3": 0.39, "N4": -0.84, "H5": 0.36, "H6": 0.02, "I7": -0.02}, "work_function_eV": {"clean": 4.28, "with_it": 3.32}, "d_band_centre_of_the_bonded_atoms_when_clean_eV": 0.88, "largest_move_of_a_slab_atom_Å": 0.09, "wavenumbers_cm-1": "202i 38 68 88 137 205 354 390 416 493 519 695 904 1035 1117 1386 1537 1778 3233 3334 3379", "structure_Å": "N1 0.00 0.00 1.42; H2 0.25 0.46 2.30; H3 -0.80 -0.64 1.56; N4 1.14 -0.69 0.83; H5 1.98 -0.36 1.33; H6 0.79 -2.40 2.06; I7 -0.15 -3.76 2.32; Ta(s) 0.38 0.99 -0.51; Ta(s) 1.61 -1.70 -1.19; Ta(s) 0.38 -4.29 -0.52"}}, "run_times": ["a search for a fragment's poses with the learned potential PET-MAD (102 atoms): 249 s on 16 vCPUs (AMD EPYC).", "a search for a step's saddles with the learned potential PET-MAD (103 atoms): 3,061 s on 16 vCPUs (Intel Xeon).", "rev-vdW-DF2 search for a saddle and its ends in our DFT code, with the learned potential PET-MAD choosing the steps, 2 runs (103 atoms): 1,400 to 5,956 s each on 16 vCPUs (Intel Xeon).", "rev-vdW-DF2 relaxation of a slab in our DFT code (96 atoms): 72 s on 16 vCPUs (AMD EPYC).", "rev-vdW-DF2 single point on a slab in our DFT code, with a search for lower electronic states, 3 runs (96 to 103 atoms): 51 to 1,028 s each on 16 vCPUs (AMD EPYC, Intel Xeon).", "r²SCAN+rVV10 single point on a slab in our DFT code, with a search for lower electronic states, 2 runs (96 to 103 atoms): 231 to 514 s each on 16 vCPUs (AMD EPYC, Intel Xeon).", "optB88-vdW single point on a slab in our DFT code, with a search for lower electronic states, 2 runs (96 to 103 atoms): 78 to 302 s each on 16 vCPUs (AMD EPYC, Intel Xeon).", "RPBE single point on a slab in our DFT code, with a search for lower electronic states, 2 runs (96 to 103 atoms): 153 to 157 s each on 16 vCPUs (Intel Xeon).", "searches for saddles and their ends with a learned potential, and not DFT (103 atoms): 35 s on one shared H100.", "rev-vdW-DF2 force constants of an adsorbate by finite differences in our DFT code, 2 runs (103 atoms): 366 to 690 s each on 16 vCPUs (AMD EPYC)."]}